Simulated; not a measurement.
{"step": "AlH(CH3)2* → AlH(CH3)* + CH3*", "covered_by": "F*, 14 in the cell, or 13.0 a nm²", "face": "RuAl(100)", "about": "Part of a network of reactions for the thermal atomic layer deposition of RuAl on itself. The slab was cut from the crystal at rev-vdW-DF2's lattice (a = 2.993 Å), and is 8.8 Å thick, with its lowest 57% of atoms held and Al outermost. In rev-vdW-DF2 it had the lowest surface energy of 8 endings of 5 low-index faces that aren't polar, each in its smallest cell, at chemical potentials midway between those of the film's equilibria with its two neighbouring solids. In rev-vdW-DF2's tests of this slab with Cl, CO and an adatom, a finer k-mesh than the energies' moved an energy of adsorption by up to 0.02 eV (0.9%), a wider cell (where the site was the same) by 0.02 eV (0.9%), and more held layers by 0.02 eV (1.2%), where the percentages are of those energies' mean size.", "method": "Plane-wave PAW DFT in our DFT code. rev-vdW-DF2 made the structures and vibrations, from starts that learned potentials proposed, and r²SCAN+rVV10, optB88-vdW and RPBE are single points on those structures. optB88-vdW is close kin to rev-vdW-DF2, so their agreement shows little. RPBE has no dispersion, so it binds large fragments too weakly, to the slab and to each other. A star marks what is adsorbed. Energies are electronic, with no zero-point energy unless they say so. PET-MAD ran with D3 dispersion. The slab is Al48Ru36, with its lowest 48 atoms held, in a cell of 1.07 nm² by 27.5 Å, with a dipole correction. Its k-mesh is 2×2 shifted for structures and 3×3 for energies, which are extrapolated from a Gaussian smearing of 0.2 eV. Each energy had a search for lower electronic states. rev-vdW-DF2's also tested for a magnet, and the other methods have spin only where it found one. In a bond or a structure the slab's atoms are marked (s) and the layer's (l), and z is from the slab's highest atom under the layer alone. Atoms count as bonded within 1.22 times the sum of their covalent radii plus 0.1 Å, and hollows of different stacking aren't told apart. Wavenumbers are with the slab held still, so by the reduced mass the stretch of a bond to one of its atoms is too low, by up to about half where that atom is much the lighter. The layer is held still too, so the stretch of a heavy atom's bond to one of its light atoms can be several times too low. The layer's copies are spectators, and whatever the equation names is added to them. Every structure has that same count, which stay whole on the slab but are arranged anew, and its energy is taken against the layer alone, as its own search arranged it, which needn't be the lowest way. What is added can squeeze the spectators into the rest of a small cell, which can cost more than on a wide face at this coverage. Only a metal atom that is added, bare or in a complex, may bond to spectators, and not if one of its ligands is their like. Any other bond to one counts as another species, and so as another step. Whether such a layer would form, or last at a process's temperature, isn't tested here. Each reactant and product is at its lowest found, in a cell of its own with the whole layer. But AlH(CH3)2* was sought by landing the free molecule, so a lower form may lie behind a barrier. A path may pass through such a form, and the values still count from the given one.", "the_layer_alone_in_rev-vdW-DF2": {"copies_by_their_bonds": {"F to 2 Al": 10, "F to 1 Al": 4}, "it_rebuilds_the_face": "It moves atoms of the slab by up to about 1.0 Å."}, "search": "The learned potential PET-MAD began 18 scans and 40 guesses with the bonds half made, tried tops in 64 further arrangements of the spectators, and refined the lowest. DFT tried 2 of its lowest paths, and a lower one may exist. Moves between sites, of the spectators too, are taken to be faster than the step.", "known_errors": ["Against 15 barriers of small molecules on Ru, Rh, Ir and NiAl, derived from measurements (three are those of functionals that match molecular beams, one of them RPBE), the mean absolute error was 0.41 eV (46% of the mean size) in rev-vdW-DF2, 0.50 (55%) in r²SCAN+rVV10, 0.35 (39%) in optB88-vdW and 0.16 (18%) in RPBE. On average rev-vdW-DF2 put the 7 from the gas 0.56 eV (77%) too low, the 5 splittings on the surface 0.29 eV (31%) too low and the 3 recombinations 0.28 eV (22%) too high. In rev-vdW-DF2, 29 differences between them of over 0.2 eV (0.87 on average) were 58% off, and 86% had the right sign. So rev-vdW-DF2 missed our pass mark (0.2 eV and 25%, with differences under 50% off and 85% right in sign). RPBE met it. Trends between faces are barely tested. No measured case had a halogen, a precursor or a large ligand, or was on Mo or a silicide.", "In all 26 whole reactions that were checked against tabulated enthalpies (of metal halides, carbonyls and RuO₄), all four methods put the way from the gaseous precursor to the film too far uphill, by a mean 1.6 to 1.9 eV a molecule (47% to 57% of the mean size). Their spread doesn't show this error, and how it's shared among the steps is unknown.", "That check is of clean faces. Among spectators only two values were checked, water's binding among O on Ru and CO's barrier to burning among O on Rh (with 0.44 of a layer, against the measured 0.5), and the mean absolute error was 0.18 eV (20% of the mean size) in rev-vdW-DF2, 0.33 (37%) in r²SCAN+rVV10, 0.18 (21%) in optB88-vdW and 0.27 (30%) in RPBE. These are too few for a pass.", "A lower arrangement may exist. A fragment that is no step's reactant has seldom had such a start.", "Of 161 random states and tops on covered faces, a search twice as long from another seed found one lower by over 0.1 eV for 29 (18%), by 1.12 eV at most, and only a higher one for 25. It found one for 1 of the 2 that had none.", "In 14 random cases with no spin in the narrower cells, VASP's r²SCAN+rVV10 gave the saddles' heights over their two ends within 0.008 eV of this program's on average (1.0% of their mean size), and 0.04 eV at worst."], "outcome": "The top is a saddle that was converged on DFT's forces, with a negative curvature along its mode. DFT relaxations from its two sides gave the structures before and after it. Those could stop at 0.05 eV/Å, so either may be a shelf and no true minimum. The saddle's mode hardly changes the reacting Al–C distance, so it's mainly another motion, such as a turn, a slide or an approach to the slab.", "top_above_the_reactants_eV": {"covered": {"r²SCAN+rVV10": 1.09, "optB88-vdW": 1.23, "RPBE": 1.64}, "clean": {"rev-vdW-DF2": 0.67, "r²SCAN+rVV10": 0.81, "optB88-vdW": 0.65, "RPBE": 0.69}}, "top_above_the_free_molecule_eV": {"covered": {"r²SCAN+rVV10": -0.85, "optB88-vdW": -0.57, "RPBE": 0.88, "signs": "differ, but only by RPBE's"}, "clean": {"rev-vdW-DF2": -1.32, "r²SCAN+rVV10": -1.43, "optB88-vdW": -1.32, "RPBE": -0.59}}, "top_above_the_products_eV": {"covered": {"r²SCAN+rVV10": 3.31, "optB88-vdW": 2.92, "RPBE": 2.98}, "clean": {"rev-vdW-DF2": 0.17, "r²SCAN+rVV10": 0.09, "optB88-vdW": 0.21, "RPBE": 0.34}}, "reaction_energy_eV": {"covered": {"rev-vdW-DF2": -1.88, "r²SCAN+rVV10": -2.23, "optB88-vdW": -1.69, "RPBE": -1.34, "range": "0.89 eV, 50% of their mean size (0.54 eV without RPBE)", "signs": "agree"}, "clean": {"rev-vdW-DF2": 0.5, "r²SCAN+rVV10": 0.72, "optB88-vdW": 0.45, "RPBE": 0.34}}, "rise_of_the_top_from_the_clean_face_eV": {"r²SCAN+rVV10": 0.58, "optB88-vdW": 0.75, "RPBE": 1.47, "signs": "agree"}, "rates": {"about": "By transition-state theory, at kT/h over the highest in free energy of the top and the two sides, with no tunnelling, diffusion or count of equivalent paths. Where two fragments meet, a constant is per site, and is to be multiplied by both coverages. The adsorbate's atoms vibrate harmonically on a rigid slab, with imaginary modes and those under 50 cm⁻¹ raised to that, which understates the entropy of what is loosely bound. They leave out the layer's own vibrations and the entropy of its arrangements.", "°C": [200, 300, 400], "forward": {"rev-vdW-DF2_zero_point_change_to_the_top_eV": 0.05, "rev-vdW-DF2_prefactor_over_the_top_at_300_°C_per_s": "1.0e+11", "log10_rate_constant_per_s": {"rev-vdW-DF2": [-1.9, 0.3, 1.8], "r²SCAN+rVV10": [-1.0, 1.0, 2.5], "optB88-vdW": [-2.6, -0.3, 1.4], "RPBE": [-6.9, -3.9, -1.7], "range": [5.9, 4.9, 4.2], "range_without_RPBE": [1.6, 1.3, 1.1]}}, "backward": {"rev-vdW-DF2_zero_point_change_to_the_top_eV": 0.01, "rev-vdW-DF2_prefactor_over_the_top_at_300_°C_per_s": "6.7e+11", "log10_rate_constant_per_s": {"rev-vdW-DF2": [-20.7, -15.1, -11.1], "r²SCAN+rVV10": [-23.6, -17.4, -13.1], "optB88-vdW": [-19.4, -14.0, -10.2], "RPBE": [-20.0, -14.5, -10.6], "range": [4.2, 3.4, 2.9], "range_without_RPBE": [4.2, 3.4, 2.9]}}, "from_the_gas": {"about": "Of an ideal gas that is trapped at every collision, and then either leaves or takes this step, on 15 sites a nm². It assumes a free way to where the path begins, which may be a ready hole in the layer, so the real chance may be orders of magnitude lower.", "collisions_per_site_and_s_at_10_Pa": [11000.0, 9600.0, 8900.0], "log10_chance_per_collision_if_the_way_in_is_free": {"rev-vdW-DF2": [-3.1, -3.7, -4.2], "r²SCAN+rVV10": [-0.1, -0.8, -1.6], "optB88-vdW": [-2.3, -3.1, -3.7], "RPBE": [-17.8, -15.9, -14.5], "range": [17.7, 15.1, 12.9], "range_without_RPBE": [3.0, 2.9, 2.6]}}}, "in_rev-vdW-DF2": {"apart": {"AlH(CH3)2*": "H to 1 Al; Al to a spectator's F", "AlH(CH3)*": "H to 1 Ru; Al to a spectator's F (×4)", "CH3*": "C to 1 Al"}, "along_the_path": {"before": {"eV_against_the_top_on_the_structures_mesh": -0.57, "parting_Al1–C6_Å": 2.25, "bonded": "Al to 2 Al; C to 1 Al; H to 1 Al; Al to a spectator's F (×2)"}, "top": {"eV_against_the_top_on_the_structures_mesh": 0.0, "parting_Al1–C6_Å": 3.13, "bonded": "Al to 2 Al; C to 1 Al; H to 1 Al; Al to a spectator's F (×2)"}, "after": {"eV_against_the_top_on_the_structures_mesh": -0.35, "parting_Al1–C6_Å": 3.25, "bonded": "C to 1 Al; H to 1 Al; Al to a spectator's F (×2)"}}, "at_the_top": {"bonds_to_the_slab_Å": {"Al1–Al(s)": [3.15, 3.16], "C6–Al(s)": [2.02], "H10–Al(s)": [1.76]}, "own_bonds_Å": {"Al1–C2": 1.92, "Al1–H10": 1.66}, "bader_charge_e": 0.27, "bader_charges_e": {"Al1": 2.4, "C2": -0.75, "C6": -0.68}, "work_function_eV": {"the_layer_alone": 6.66, "with_it": 5.47}, "wavenumbers_cm-1": "68 85 96 197 208 251 322 334 374 446 616 666 676 690 699 730 1004 1179 1198 1398 1404 1407 1423 1748 2911 2948 2970 3024 3030 3050", "to_the_nearest_spectators_Å": ["Al1–F(l) 1.76", "Al1–F(l) 1.79", "H10–F(l) 2.44"], "structure_Å": "Al1 0.00 0.00 1.81; C2 -0.23 -0.22 3.71; H3 -0.66 0.69 4.17; H4 0.74 -0.42 4.20; H5 -0.90 -1.06 3.93; C6 -0.96 2.97 1.54; H7 -1.73 2.25 1.82; H8 -0.09 2.89 2.22; H9 -1.37 3.98 1.76; H10 -1.35 0.25 0.88; Al(s) -1.66 0.24 -0.85; Al(s) 0.74 -1.39 -0.93; Al(s) -0.18 3.04 -0.32; F(l) 1.25 1.10 1.23; F(l) 0.66 -1.40 0.91; F(l) -3.41 -1.06 0.72"}}, "notes": ["AlH(CH3)2* is bound differently on the clean face (Al to 4 Al and 1 Ru; C to 1 Al; H to 1 Al), so the two faces' values are of unlike states.", "AlH(CH3)* is bound differently on the clean face (Al to 4 Al and 1 Ru; H to 1 Al), so the two faces' values are of unlike states.", "The two faces' tops are bound in unlike ways, so their difference includes a change of path."], "doubts": ["The barrier to getting through the layer from the gas has no estimate here, and may be what limits this step.", "Some of these results are doubtful; see the notes after them."], "notes_on_the_results": {"doubts": ["AlH(CH3)2*, with the layer, moves an atom of the slab by about 0.95 Å, so it doesn't simply lie on the face as that was cut.", "CH3*, with the layer, moves an atom of the slab by about 0.96 Å, so it doesn't simply lie on the face as that was cut.", "On a rigid slab the saddle has no imaginary mode, so its lowest one is left out of the rates.", "The top, with the layer, moves an atom of the slab by about 0.78 Å, so it doesn't simply lie on the face as that was cut."]}, "run_times": ["a search for a fragment's layers with the learned potential PET-MAD (109 atoms): 2,915 s on 16 vCPUs (AMD EPYC).", "anneals by molecular dynamics, and relaxations with a learned potential, and not DFT (98 atoms): 119 s on one shared H100.", "relaxations with a learned potential, and not DFT (98 atoms): 1 s on one shared H100.", "rev-vdW-DF2 relaxation of a slab in our DFT code, 5 runs (98 atoms): 76 to 130 s each on 16 vCPUs (AMD EPYC, Intel Xeon).", "rev-vdW-DF2 single point on a slab in our DFT code, with a search for lower electronic states, 4 runs (98 to 108 atoms): 65 to 444 s each on 16 vCPUs (AMD EPYC, Intel Xeon).", "a search for a fragment's poses with the learned potential PET-MAD (94 atoms): 849 s on 16 vCPUs (AMD EPYC).", "a search for a step's saddles with the learned potential PET-MAD, 2 runs (94 to 108 atoms): 2,547 to 3,745 s each on 16 vCPUs (AMD EPYC, Intel Xeon).", "a search for a fragment's poses among spectators with the learned potential PET-MAD (108 atoms): 2,497 s on 16 vCPUs (Intel Xeon).", "rev-vdW-DF2 search for a saddle and its ends in our DFT code, with the learned potential PET-MAD choosing the steps (108 atoms): 2,229 s on 16 vCPUs (Intel Xeon).", "r²SCAN+rVV10 single point on a slab in our DFT code, with a search for lower electronic states, 2 runs (98 to 108 atoms): 108 to 174 s each on 16 vCPUs (AMD EPYC).", "optB88-vdW single point on a slab in our DFT code, with a search for lower electronic states, 2 runs (98 to 108 atoms): 55 to 61 s each on 16 vCPUs (AMD EPYC).", "RPBE single point on a slab in our DFT code, with a search for lower electronic states, 2 runs (98 to 108 atoms): 24 to 77 s each on 16 vCPUs (AMD EPYC, Intel Xeon).", "rev-vdW-DF2 force constants of an adsorbate by finite differences in our DFT code, 2 runs (108 atoms): 787 to 1,647 s each on 16 vCPUs (AMD EPYC, Intel Xeon)."]}